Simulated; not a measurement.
{"formula": "Mn2AuGa", "space_group": "P4/mmm", "property": "Bader charges", "method": {"name": "r²SCAN, with Bader's analysis of the density", "program": "our DFT code", "known_error": "In our tests on over 100 crystals, our DFT code's and VASP's mean charges of an element differed by 0.01 e in the median, and by about 0.3 e at most, in perchlorates, where our DFT code's match a calculation with all the electrons."}, "notes": ["A Bader charge is not an oxidation state: in a salt it's usually smaller, and in an alloy it also counts how the atoms share the space.", "Our own script averages the atoms' charges, and gives any maximum of the density on a bond between two like atoms of a non-metal or metalloid to those atoms.", "Electrons between the atoms, as in an electride, count as an atom's unless the density has a maximum there.", "The values leave out spin–orbit coupling.", "The remaining notes are on the crystal's structure and ground state.", "r²SCAN can give a metal moments that are too large, or that the real one lacks, and can choose the wrong order.", "r²SCAN's large moments on Mn made several metals' volumes over 5% too large in our tests."], "values": {"mean_charges_e": {"Mn": 0.68, "Au": -1.22, "Ga": -0.14}, "mean_basin_volumes_Å3": {"Mn": 12.1, "Au": 21.9, "Ga": 15.8}}, "structure": {"cell": {"a": 4.081, "c": 3.719}, "sites": [["Mn", "2e", 0, 0.5, 0.5], ["Au", "1a", 0, 0, 0], ["Ga", "1c", 0.5, 0.5, 0]], "relaxed_in": "r²SCAN", "starting_structure": "a calculated one from the Alexandria database"}, "ground_state": {"method": "r²SCAN", "program": "our DFT code", "energy_above_hull_meV_per_atom": 25, "magnetic_order": "antiferromagnetic"}, "run_times": {"this_property": ["Our DFT code, r²SCAN single point with Bader charges (16 atoms, 350 k-points, spin-polarised): 43 s on 16 vCPUs (Intel Xeon)."]}}